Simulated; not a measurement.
{"formula": "Sc3PdSn3", "space_group": "C2/m", "property": "relaxed structure and formation energy", "method": {"name": "r²SCAN", "program": "dft", "known_error": "On alloys and other crystals with few anions or none in our tests, it missed measured formation enthalpies by 0.05 eV per atom and volumes by 1.5% on average. Its competing phases and elements may have used any of our builds. Put on one zero, their energies agreed within 0.13 meV per atom in nine of ten, but about one magnetic run in fifty ended in another state."}, "notes": ["The values with spin–orbit coupling rest on a further run, with no atom moved. All the others leave it out.", "The hull is built from a list of measured and predicted phases of these elements, in the same method. Most of those were relaxed by a learned potential and then loosely by DFT, which in a few left the potential's cell as it was.", "In our tests the cohesive energies of 22 transition metals missed by 0.4 eV per atom on average, and a compound carries its elements' errors in proportion.", "The states at the Fermi level are averaged over about 0.1 eV.", "A label such as Sc1 counts that element's sites, in the structure's order.", "The formation energy is relative to hcp Sc (ferromagnetic in r²SCAN, unlike the real metal; the moments lower that metal by about 40 meV per Sc atom), fcc Pd (ferromagnetic in r²SCAN, unlike the real metal; the moments lower that metal by about 10 meV per Pd atom) and grey Sn.", "Our list of phases has no other structure of this formula, so none was compared.", "r²SCAN puts grey tin, the reference for Sn, about 0.1 eV per atom too far below white tin, the metal (against the real difference in Mehl et al., arXiv:2010.07168). So a metal's formation energy can be about 0.1 eV too high for each Sn atom, as our fit to measured intermetallics also finds, with a wide scatter. That changes its energy above the hull only where elemental Sn is a competing phase."], "values": {"formation_energy_eV_per_atom": -0.726, "energy_above_hull_meV_per_atom": 48, "cohesive_energy_eV_per_atom": 4.44, "band_gap_eV": 0.0, "states_at_fermi_level_per_eV_per_atom": 0.46, "unenhanced_sommerfeld_coefficient_mJ_per_K2_per_mol_of_atoms": 1.08, "density_g_per_cm3": 6.37, "volume_Å3_per_atom": 22.26, "magnetic_order": "none", "formation_energy_with_spin_orbit_eV_per_atom": -0.726, "band_gap_with_spin_orbit_eV": 0.0, "states_at_fermi_level_with_spin_orbit_per_eV_per_atom": 0.46, "dimensions_of_bonding": 3, "is_polar": false, "nearest_neighbours_Å": {"Pd–Sn": 2.61, "Sc–Sn": 2.9}, "neighbours": {"Sc1": "7 Sn at 2.99 to 3.38 Å, 4 Pd (2 at 3.01, 1 at 3.26 and 1 at 3.52 Å) and 2 Sc at 3.42 and 3.59 Å", "Sc2": "7 Sn at 2.90 to 3.27 Å and 2 Sc at 3.41 and 3.42 Å", "Sc3": "6 Sn at 3.00 to 3.20 Å, 2 Pd at 3.07 Å and 2 Sc at 3.42 Å", "Pd": "4 Sn (2 at 2.61, 1 at 2.67 and 1 at 2.78 Å) and 5 Sc (2 at 3.01, 2 at 3.07 and 1 at 3.26 Å)", "Sn1": "3 Pd (2 at 2.61 and 1 at 2.78 Å), 1 Sn at 2.86 Å and 6 Sc at 3.02 to 3.38 Å", "Sn2": "7 Sc at 2.90 to 3.27 Å and 2 Sn at 2.95 and 3.02 Å", "Sn3": "1 Pd at 2.67 Å, 1 Sn at 2.95 Å and 7 Sc at 2.99 to 3.20 Å"}, "shortest_distances_of_other_pairs_Å": {"Pd–Pd": 3.82}, "lowest_mixture_of_other_formulas": [{"formula": "ScSn", "space_group": "I4_1/amd", "share_of_atoms": 0.571, "formation_energy_eV_per_atom": -0.695, "structure_is_by_analogy": true}, {"formula": "ScPdSn", "space_group": "P-62c", "share_of_atoms": 0.429, "formation_energy_eV_per_atom": -0.879, "structure_is_from": "the Materials Project"}], "energy_above_that_mixture_meV_per_atom": 48}, "structure": {"cell": {"a": 10.714, "b": 4.321, "c": 14.16, "beta": 108.07}, "sites": [["Sc", "4i", 0.0301, 0, 0.3821], ["Sc", "4i", 0.0944, 0, 0.9226], ["Sc", "4i", 0.2236, 0, 0.2298], ["Pd", "4i", 0.2733, 0, 0.6155], ["Sn", "4i", 0.3617, 0, 0.4508], ["Sn", "4i", 0.3655, 0, 0.9239], ["Sn", "4i", 0.4956, 0, 0.7682]], "relaxed_in": "r²SCAN", "before_relaxation": {"source": "a guess, made by putting other elements into a known structure and scaling its cell", "space_group": "C2/m", "cell": {"a": 10.689, "b": 4.313, "c": 14.137, "beta": 108.9}, "sites": [["Sc", "4i", 0.0292, 0, 0.3815], ["Sc", "4i", 0.0966, 0, 0.9214], ["Sc", "4i", 0.2359, 0, 0.2301], ["Pd", "4i", 0.2635, 0, 0.6108], ["Sn", "4i", 0.3607, 0, 0.4553], ["Sn", "4i", 0.3698, 0, 0.9243], ["Sn", "4i", 0.4791, 0, 0.7658]]}}, "notes_on_the_results": {"notes": ["DFT reaches this structure both by itself and after a learned potential has taken the relaxation's first steps. No distortion of lower symmetry was looked for, except any that an order of spins or orbitals brings, so the crystal may be unstable against one.", "No lower state came from starting with parallel or opposed spins."]}, "run_times": {"relaxation_and_ground_state": ["The learned potential PET-MAD, first guess at the structure, which DFT may not use (14 atoms): 14 s on 4 vCPUs (Intel Xeon).", "r²SCAN single point, 3 runs (14 atoms): from 17 s (120 k-points, light settings) to 22 s (36 k-points, spin-polarised) on 4 vCPUs (AMD EPYC), summing to 59 s.", "r²SCAN single point, 9 runs (14 atoms): from 11 s to 21 s (both of those: 120 k-points, spin-polarised, light settings) on 16 vCPUs (AMD EPYC), summing to 2.0 min.", "r²SCAN relaxation, 2 runs (14 atoms): 8 s (54 k-points, 5 steps) and 16 s (144 k-points, 6 steps) on 16 vCPUs (AMD EPYC).", "r²SCAN single point with band energies (14 atoms, 144 k-points, bands at 236 k-points): 20 s on 16 vCPUs (AMD EPYC).", "r²SCAN single point with density of states (14 atoms, 98 k-points, 784-point k-mesh for the density of states): 17 s on 16 vCPUs (AMD EPYC).", "r²SCAN+SOC single point with density of states (14 atoms, 98 k-points, 784-point k-mesh for the density of states): 72 s on 16 vCPUs (AMD EPYC).", "Together these used 72 vCPU-minutes."]}}